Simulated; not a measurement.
{"subject": "Segregation of Ti in place of Mo to the coincidence interface of tetragonal MoSi2(110) with Ti-terminated TiN(111)", "series": ["Guests in place of Mo at the coincidence interface of tetragonal MoSi2(110) with Ti-terminated TiN(111), in which the guest changes", "Ti in place of Mo at the interfaces of MoSi2 (C11b), in which the other material or the faces that meet changes"], "method": "Plane-wave PAW r²SCAN, at a cutoff of 510 eV, with no spin–orbit coupling, zero-point energy or entropy. The periodic cell has 135 sites and one guest for every 0.71 nm² of the interface, 9.0 Å from its images. Its size is fixed, and its second interface, whose atoms are held, is 13.6 Å away across the MoSi2. The learned potential PET-MAD proposed forms at the interface from 38 starts. r²SCAN relaxed 6 of those forms, mostly the likeliest to be lowest. The perfect crystal, in a cell of 81 sites, was searched likewise. Throughout, the perfect crystal included, the guest replaces one Mo atom. It may prefer another sort of site, which isn't compared here. A guest beside a vacancy wasn't tried, and a large one may lie lower there. Nor was it tried on the sites of the TiN or inside that, where it may lie lower. Relaxations ran to 0.015 eV/Å, looser than the program's default, on 6 k-points with a Gaussian smearing of 0.25 eV. Each energy is a single point on 35 k-points, at a smearing of 0.15 eV, with a search for lower electronic states, extrapolated to no smearing. In those the program solves a few k-points and interpolates to the rest, which isn't its default, and the search's trials take a coarser mesh. The other cells' meshes are about as dense. The other methods are such single points on r²SCAN's lowest structures, scaled to their own volume of MoSi2: PBEsol (480 eV, lengths × 0.9978) and RPBE (480 eV, lengths × 1.0101). Neighbours are an element's atoms up to 1.25 times as far as its nearest. A segregation energy is a form's energy less that of the guest's lowest form in the perfect crystal, so a negative one means that the interface binds it. The perfect crystal's lowest form was also relaxed in r²SCAN in a cell of 432 sites. That changes its lowest energy by -0.06 eV in r²SCAN, -0.03 eV in PBEsol and -0.03 eV in RPBE, and the segregation energies count from there. Whether the guest would dissolve or precipitate isn't tested.", "known_errors": "In our tests on 6 cases at interfaces, twice the area moved the lowest segregation energy by 0.04 eV on average (8% of the mean size, and at most 0.11 eV), and the change in the work of separation by 0.07 eV on average (8% of the mean size, and at most 0.18 eV). Harder searches on other potentials found a form over 0.05 eV lower, in the bulk or at the interface, in none of 20 random cases, and on the faces in 4 of 20. None of those tests had a compound wire or SiO2. In MoSi2 and WSi2 a defect's energy can converge slowly with the cell's size. So a weak binding's sign may differ at a lower coverage. ", "lab_check": "Too few measurements could be compared to pass or fail our segregation energies at interfaces. Against the only one, a loosely measured enthalpy at Al's interface with Al₂O₃, r²SCAN bound the guest too weakly, by 57% of the measured size.", "clean_interface": {"method": "r²SCAN", "surface_cells_of_wire_and_partner": [4, 9], "angle_between_their_shortest_lattice_vectors_deg": 0.1, "wire_strain_percent": 0, "partner_principal_strains_percent": [0.9, 0.6], "wire_thickness_A": 13.6, "partner_thickness_A": 9.6, "wire_atoms_in_a_full_layer": 12, "wire_atoms_added_at_the_interface": 0, "wires_outer_layers": [{"atoms": 12, "spacing_from_the_partners_first_layer_A": 2.34}], "pairs_across_the_interface": {"Mo-N": {"shortest_A": 3.6}, "Mo-Ti": {"shortest_A": 2.52, "within_3.77_A": {"pairs_per_nm2": 24.0, "mean_A": 3.26}}, "Si-N": {"shortest_A": 3.49}, "Si-Ti": {"shortest_A": 2.47, "within_3.25_A": {"pairs_per_nm2": 19.8, "mean_A": 2.66}}}, "work_of_separation_J_m2": 4.33, "work_of_parting_one_layer_within_the_wire_J_m2": 3.93, "found_by": "learned potentials' searches over translations and the number of the wire's formula units, with the lowest forms relaxed in r²SCAN. The orientation and termination were chosen, and the interface was kept sharp."}, "doubts": ["Some of these results are doubtful; see the notes after them."], "in_the_perfect_crystal": [{"form": "in place of Mo", "r²SCAN": {"site_without_the_guest": {"neighbours": "10 Si at a mean 2.60 Å and 4 Mo at a mean 3.20 Å", "Voronoi_volume_A3": 13.3}, "guest_to_neighbours_A": {"Si": [2.59, 2.59, 2.6, 2.6, 2.6, 2.6, 2.6, 2.6, 2.6, 2.6], "Mo": [3.22, 3.22, 3.22, 3.22]}, "guest_Voronoi_volume_A3": 13.2, "largest_move_of_the_host_A": 0.03, "guest_Bader_charge_e": 1.19, "guest_Hirshfeld_moment_muB": 0.0}, "PBEsol": {"guest_Hirshfeld_moment_muB": 0.0}, "RPBE": {"guest_Hirshfeld_moment_muB": 0.0}}], "at_the_interface": [{"form": "in place of Mo, 1.1 Å from the plane (the roomiest site)", "such_places_per_nm2": 1.41, "r²SCAN": {"site_without_the_guest": {"neighbours": "1 Ti at a mean 2.52 Å, 8 Si at a mean 2.64 Å and 2 Mo at a mean 3.20 Å", "Voronoi_volume_A3": 14.4}, "guest_to_neighbours_A": {"Ti": [2.52], "Si": [2.58, 2.58, 2.63, 2.66, 2.66, 2.66, 2.7, 2.7], "Mo": [3.24, 3.24]}, "guest_Voronoi_volume_A3": 14.6, "largest_move_of_the_host_A": 0.04, "guest_Bader_charge_e": 1.04, "guest_Hirshfeld_moment_muB": 0.35, "segregation_energy_eV": -0.24}, "PBEsol": {"guest_Hirshfeld_moment_muB": 0.0}, "RPBE": {"guest_Hirshfeld_moment_muB": 0.0}}, {"form": "in place of Mo, 1.2 Å from the plane", "such_places_per_nm2": 2.82, "r²SCAN": {"site_without_the_guest": {"neighbours": "8 Si at a mean 2.60 Å, 4 Ti at a mean 3.14 Å and 2 Mo at a mean 3.19 Å", "Voronoi_volume_A3": 14.0}, "guest_to_neighbours_A": {"Si": [2.58, 2.58, 2.59, 2.59, 2.59, 2.6, 2.63, 2.65], "Ti": [2.77, 2.78, 3.42, 3.44], "Mo": [3.2, 3.22]}, "guest_Voronoi_volume_A3": 14.0, "largest_move_of_the_host_A": 0.02, "guest_Bader_charge_e": 0.99, "guest_Hirshfeld_moment_muB": 0.0, "segregation_energy_eV": -0.14}}, {"form": "in place of Mo, 3.4 Å from the plane (the tightest site)", "such_places_per_nm2": 1.41, "r²SCAN": {"site_without_the_guest": {"neighbours": "10 Si at a mean 2.60 Å and 4 Mo at a mean 3.19 Å", "Voronoi_volume_A3": 13.2}, "guest_to_neighbours_A": {"Si": [2.44, 2.57, 2.57, 2.59, 2.59, 2.61, 2.62, 2.62, 2.62, 2.65], "Mo": [3.18, 3.18, 3.2, 3.2]}, "guest_Voronoi_volume_A3": 13.0, "largest_move_of_the_host_A": 0.04, "guest_Bader_charge_e": 1.18, "guest_Hirshfeld_moment_muB": 0.0, "segregation_energy_eV": -0.08}}, {"form": "in place of Mo, 3.5 Å from the plane", "such_places_per_nm2": 1.41, "r²SCAN": {"site_without_the_guest": {"neighbours": "10 Si at a mean 2.60 Å and 4 Mo at a mean 3.19 Å", "Voronoi_volume_A3": 13.2}, "guest_to_neighbours_A": {"Si": [2.43, 2.56, 2.57, 2.59, 2.59, 2.61, 2.62, 2.62, 2.63, 2.66], "Mo": [3.19, 3.19, 3.2, 3.2]}, "guest_Voronoi_volume_A3": 13.0, "largest_move_of_the_host_A": 0.04, "guest_Bader_charge_e": 1.18, "guest_Hirshfeld_moment_muB": 0.0, "segregation_energy_eV": -0.07}}, {"form": "in place of Mo, 3.4 Å from the plane", "such_places_per_nm2": 2.82, "r²SCAN": {"site_without_the_guest": {"neighbours": "10 Si at a mean 2.62 Å and 4 Mo at a mean 3.20 Å", "Voronoi_volume_A3": 13.5}, "guest_to_neighbours_A": {"Si": [2.59, 2.59, 2.59, 2.59, 2.6, 2.6, 2.65, 2.66, 2.66, 2.68], "Mo": [3.11, 3.19, 3.24, 3.28]}, "guest_Voronoi_volume_A3": 13.5, "largest_move_of_the_host_A": 0.06, "guest_Bader_charge_e": 1.22, "guest_Hirshfeld_moment_muB": 0.0, "segregation_energy_eV": -0.06}}, {"form": "in place of Mo, 1.2 Å from the plane", "such_places_per_nm2": 1.41, "r²SCAN": {"site_without_the_guest": {"neighbours": "8 Si at a mean 2.58 Å, 4 Ti at a mean 3.17 Å and 2 Mo at a mean 3.15 Å", "Voronoi_volume_A3": 14.0}, "guest_to_neighbours_A": {"Si": [2.56, 2.56, 2.57, 2.57, 2.58, 2.6, 2.61, 2.62], "Ti": [2.8, 2.8, 3.45, 3.47], "Mo": [3.18, 3.18]}, "guest_Voronoi_volume_A3": 13.9, "largest_move_of_the_host_A": 0.02, "guest_Bader_charge_e": 1.0, "guest_Hirshfeld_moment_muB": 0.0, "segregation_energy_eV": -0.01}}], "lowest_form": {"segregation_energy_eV": {"r²SCAN": -0.24, "PBEsol": -0.16, "RPBE": -0.17}, "agreement": "The methods agree on the sign. In r²SCAN, PBEsol and RPBE the interface binds the guest. They span 0.08 eV, or 33% of the largest."}, "cohesion": {"method": "The cell is parted between its two materials by 13 Å of vacuum, with a dipole correction, and relaxed. The change in the work of separation is the guest's energy on the faces less that in its lowest form at the interface (Rice and Wang's measure), so a positive one strengthens it and a negative one embrittles it. This is ideal brittle parting, with no plasticity, and it matters only as far as the guest gathers there. r²SCAN relaxed 3 of the potential's forms on the faces. The two materials stay joined at the cell's second interface.", "lab_check": "This sort missed its lab check, of the sign of a guest's effect on adhesion. With the guest in the lowest form that counted on either face, r²SCAN (in some cases r²SCAN+rVV10) had the right sign in 12 of 13 cases where it lowers a measured adhesion, and in 6 of 11 where it raises one (3 of 11 before we found values on oxides' faces unsound, and stopped counting them). With the guest kept on the wire's face those were 9 of 13 and 9 of 11. Most of the measurements are loose, and a bare face can be far more reactive than a real one.", "doubts": ["Some of these results are doubtful; see the notes after them."], "with_the_guest_on_the_face_of_the_wire": {"form": "in place of Mo, in the outermost plane of the face of MoSi2", "r²SCAN": {"site_without_the_guest": {"neighbours": "8 Si at a mean 2.59 Å and 2 Mo at a mean 3.15 Å"}, "guest_to_neighbours_A": {"Si": [2.64, 2.64, 2.66, 2.66, 2.66, 2.66, 2.67, 2.67], "Mo": [3.28, 3.28]}, "largest_move_of_the_host_A": 0.09, "guest_Bader_charge_e": 1.23, "guest_Hirshfeld_moment_muB": 0.0, "change_in_work_function_eV": -0.18, "segregation_energy_eV": -0.93}, "PBEsol": {"guest_Hirshfeld_moment_muB": 0.0}, "RPBE": {"guest_Hirshfeld_moment_muB": 0.0}, "change_in_work_of_separation_eV_per_guest": {"r²SCAN": -0.69, "PBEsol": -0.66, "RPBE": -0.64}, "at_this_coverage": {"r²SCAN": {"J_m2": -0.16, "percent_of_the_clean_work": -3.6}}, "agreement": "The methods agree on the sign. In r²SCAN, PBEsol and RPBE it lowers the work of separation of the interface. They span 0.05 eV, or 7% of the largest."}, "with_the_guest_on_the_face_of_the_other_material": {"form": "2.1 Å beyond the outermost plane of the face of TiN, with one Mo site left empty on the other face", "r²SCAN": {"site_without_the_guest": {"neighbours": "8 Si at a mean 2.59 Å and 2 Mo at a mean 3.15 Å"}, "guest_to_neighbours_A": {"Ti": [2.67, 2.7, 2.71], "N": [3.64, 3.65, 3.67]}, "largest_move_of_the_host_A": 0.06, "guest_Bader_charge_e": -0.06, "guest_Hirshfeld_moment_muB": 2.02, "change_in_work_function_eV": -0.97, "segregation_energy_eV": 1.76}, "PBEsol": {"guest_Hirshfeld_moment_muB": 1.71}, "RPBE": {"guest_Hirshfeld_moment_muB": 1.82}, "change_in_work_of_separation_eV_per_guest": {"r²SCAN": 2.0, "PBEsol": 2.4, "RPBE": 2.03}, "at_this_coverage": {"r²SCAN": {"J_m2": 0.45, "percent_of_the_clean_work": 10.5}}, "agreement": "The methods agree on the sign. In r²SCAN, PBEsol and RPBE it raises the work of this parting, which isn't the easiest. They span 0.40 eV, or 17% of the largest."}, "notes_on_the_results": {"doubts": ["In r²SCAN, PBEsol and RPBE, on the faces, the cell without the guest is magnetic, and the guest can change its moments.", "The clean MoSi2 parts more easily within itself, so this isn't where the joint would break, and its own atoms may also gain by staying on the other face."]}}, "structure": {"about": "The lowest form at the interface, relaxed in r²SCAN, in Å, from the guest outwards. The interface is normal to z.", "cell": [[9.035, 0.0, 0.0], [4.496, 7.837, 0.0], [1.122, 0.65, 23.159]], "atoms": "Ti 0.00 0.00 0.00; Ti 0.00 0.00 2.52; Si -1.11 -0.64 -2.24; Si 1.11 0.64 -2.24; Si 2.28 1.32 -0.02; Si 0.04 -2.66 0.01; Si -2.30 -1.33 0.01; Si -2.29 1.36 0.01; Si -0.05 2.70 0.04; Si 2.32 -1.38 0.04; Mo 1.13 -1.96 -2.31; Mo -1.13 1.96 -2.32; Ti 2.97 0.00 2.23; Ti 1.48 2.58 2.23; Ti -1.48 -2.59 2.24; Ti -2.98 0.00 2.24; Ti 1.50 -2.59 2.28; Ti -1.50 2.59 2.28; N 1.52 -0.88 3.46; N -0.01 1.76 3.46; N -1.52 -0.88 3.46; Si 3.39 -0.65 -2.32; Si 1.12 3.26 -2.32; Si -1.13 -3.26 -2.33; Si -3.39 0.65 -2.33; Mo 4.51 0.01 -0.12; Mo 2.25 3.91 -0.12; Mo 3.37 1.95 -2.36; Mo -3.37 -1.95 -2.36; Mo 0.00 0.00 -4.59; N 2.99 1.73 3.38; N 0.00 -3.48 3.38; N -3.02 1.74 3.39; Ti 1.52 0.88 4.65; Ti 0.00 -1.77 4.66; Ti -1.54 0.88 4.66; Si 4.52 2.62 -0.30; Si -4.52 -2.62 -0.32; Si 0.02 -2.60 -4.59; Si -2.25 1.31 -4.59; Si 2.24 -1.31 -4.59; Si -0.02 2.60 -4.59; Si -2.25 -1.30 -4.59; Si 2.26 1.31 -4.60; Ti 4.49 2.60 2.17; Ti -4.51 -2.61 2.15; N -3.01 -3.48 3.38; N -4.52 -0.88 3.38; Ti -3.01 -1.74 4.59; Ti 3.01 -1.74 4.61; Ti -0.02 3.48 4.61; N 0.00 0.00 5.90; Mo -2.25 -3.92 -4.61; Mo -4.52 0.00 -4.61; Ti 4.51 0.87 4.55; Ti 3.00 3.48 4.55; N 3.02 -0.02 5.85; N 1.49 2.63 5.85; N -1.52 -2.62 5.85; N -3.03 -0.02 5.85; N 1.53 -2.62 5.85; N -1.51 2.63 5.86; Si -4.50 -2.60 -4.60; Si 4.49 2.60 -4.61; Si 5.66 3.28 -2.38; Si -1.11 -0.64 -6.84; Si -5.66 -3.28 -2.38; Si 1.12 0.65 -6.85; Mo 1.13 -1.96 -6.86; Mo -1.14 1.96 -6.86; Ti -1.50 -0.87 7.14; Ti 1.50 -0.87 7.15; Ti -0.01 1.73 7.15; Si 3.40 -0.64 -6.87; Si 1.14 3.27 -6.87; Si -1.13 -3.28 -6.87; Si -3.41 0.65 -6.87; N -6.01 -3.48 3.39; N 4.50 2.61 5.81; Mo 6.75 3.91 -0.13; N -4.52 -2.61 5.85; Ti 2.98 1.73 7.05; Ti 0.01 -3.47 7.05; Ti -3.00 1.73 7.05; Mo -3.38 -1.96 -6.85; Mo 3.38 1.96 -6.87; Ti 5.99 3.47 4.57; Ti -4.52 -0.87 7.09; Ti -3.00 -3.49 7.09; N 1.51 0.87 8.31; N 0.00 -1.75 8.31; N -1.52 0.87 8.31; N -3.01 -1.75 8.31; N 3.01 -1.74 8.32; N -0.01 3.48 8.32; Mo -6.77 -3.92 -4.61; Mo 0.01 0.01 -9.10; N 4.51 0.85 8.25; N 2.98 3.49 8.25; Si -2.28 -1.32 -9.07; Si 5.64 3.27 -6.86; Si -5.65 -3.27 -6.85; Si -0.01 2.61 -9.14; Si 2.26 -1.31 -9.14; Si 0.01 -2.61 -9.13; Si -2.26 1.31 -9.13; Ti 0.01 0.01 9.52; Si 2.27 1.31 -9.18; Ti -3.03 0.02 9.42; Ti -1.49 -2.64 9.42; Ti 1.49 -2.64 9.46; Ti -1.55 2.61 9.46; Ti 3.02 0.03 9.46; Ti 1.53 2.61 9.46; Ti -6.02 -3.49 7.10; Mo -2.25 -3.92 -9.14; Mo -4.52 0.00 -9.14; Si -4.49 -2.60 -9.07; Si 4.50 2.61 -9.19; Ti 4.50 2.61 9.22; N 6.02 3.49 8.25; Ti -4.52 -2.62 9.55; Si -1.15 -0.66 -11.16; Si 1.09 0.63 -11.45; Mo 1.13 -1.95 -11.34; Mo -1.13 1.95 -11.34; Si -1.15 -3.24 -11.46; Si -3.38 0.61 -11.46; Mo -3.37 -1.95 -11.32; Si 3.42 -0.72 -11.49; Si 1.08 3.33 -11.49; Mo -6.78 -3.93 -9.10; Mo 3.38 1.96 -11.42; Si -5.62 -3.25 -11.14; Si 5.71 3.31 -11.48"}, "notes_on_the_results": {"doubts": ["In r²SCAN, at the interface, the final single point has forces of up to 0.27 eV/Å, so the form may lie somewhat lower."]}, "run_times": ["relaxations with the learned potential PET-MAD, which propose the guest's sites, 3 runs (81 to 135 atoms): 54 to 105 s each on 16 vCPUs (AMD EPYC, Intel Xeon).", "r²SCAN relaxation, 11 runs (81 to 135 atoms): 53 to 712 s each on 8 vCPUs (AMD EPYC, Intel Xeon).", "r²SCAN single point, with a search for lower electronic states, in the DFT code, 4 runs (81 atoms): 231 to 1,288 s each on 8 vCPUs (AMD EPYC, Intel Xeon).", "PBEsol stresses of the perfect crystal, for its lattice, in the DFT code (3 atoms): 20 s on 16 vCPUs (AMD EPYC).", "PBEsol single point, with a search for lower electronic states, in the DFT code, 4 runs (81 atoms): 135 to 254 s each on 8 vCPUs (AMD EPYC, Intel Xeon).", "RPBE stresses of the perfect crystal, for its lattice, in the DFT code (3 atoms): 19 s on 16 vCPUs (AMD EPYC).", "RPBE single point, with a search for lower electronic states, in the DFT code, 4 runs (81 atoms): 134 to 405 s each on 8 vCPUs (AMD EPYC).", "r²SCAN single point, with a search for lower electronic states, in the DFT code, 2 runs (135 atoms): 37 to 137 s each on one H200.", "r²SCAN single point, with a search for lower electronic states, in the DFT code, 6 runs (135 atoms): 435 to 2,952 s each on 16 vCPUs (AMD EPYC, Intel Xeon).", "PBEsol single point, with a search for lower electronic states, in the DFT code (135 atoms): 455 s on 16 vCPUs (AMD EPYC).", "PBEsol single point, with a search for lower electronic states, in the DFT code, 2 runs (135 atoms): 19 to 51 s each on one H200.", "RPBE single point, with a search for lower electronic states, in the DFT code (135 atoms): 1,407 s on 16 vCPUs (Intel Xeon).", "RPBE single point, with a search for lower electronic states, in the DFT code, 6 runs (135 to 432 atoms): 21 to 59 s each on one H100.", "r²SCAN relaxation (135 atoms): 44 s on one H200.", "r²SCAN relaxation, 3 runs (135 atoms): 769 to 5,367 s each on 16 vCPUs (Intel Xeon).", "r²SCAN relaxation, 3 runs (135 to 432 atoms): 17 to 36 s each on one H100.", "r²SCAN single point, with a search for lower electronic states, in the DFT code, 5 runs (135 to 432 atoms): 69 to 156 s each on one H100.", "PBEsol single point, with a search for lower electronic states, in the DFT code, 4 runs (135 to 432 atoms): 28 to 63 s each on one H100.", "rev-vdW-DF2 stresses of the perfect crystal, for its lattice, in the DFT code (3 atoms): 36 s on 16 vCPUs (Intel Xeon).", "rev-vdW-DF2 single point, with a search for lower electronic states, in the DFT code, 2 runs (81 atoms): 227 to 248 s each on 8 vCPUs (AMD EPYC, Intel Xeon).", "rev-vdW-DF2 single point, with a search for lower electronic states, in the DFT code, 2 runs (432 atoms): 33 to 35 s each on one H100."]}